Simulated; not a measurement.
{"fragment": "H", "formula": "H", "covered_by": "I*, 6 in the cell, or 5.4 a nm²", "face": "Mo(321)", "about": "Part of a network of reactions for the thermal atomic layer deposition of Mo on itself. The slab was cut from the crystal at rev-vdW-DF2's lattice (a = 3.149 Å), and is 8.2 Å thick, with its lowest 45% of atoms held. It has narrow (110) terraces, between close-packed steps. In rev-vdW-DF2's tests of this slab with Cl, CO and an adatom, a finer k-mesh than the energies' moved an energy of adsorption by up to 0.02 eV (0.9%), a wider cell (where the site was the same) by 0.010 eV (0.5%), and more held layers by 0.007 eV (0.4%), where the percentages are of those energies' mean size.", "method": "Plane-wave PAW DFT in our DFT code. rev-vdW-DF2 made the structures and vibrations, from starts that learned potentials proposed, and r²SCAN+rVV10, optB88-vdW and RPBE are single points on those structures. optB88-vdW is close kin to rev-vdW-DF2, so their agreement shows little. RPBE has no dispersion, so it binds large fragments too weakly, to the slab and to each other. A star marks what is adsorbed. Energies are electronic, with no zero-point energy unless they say so. PET-MAD ran with D3 dispersion. The slab is Mo66, with its lowest 30 atoms held, in a cell of 1.11 nm² by 25 Å, with a dipole correction. Its k-mesh is 2×2 shifted for structures and 3×3 for energies, which are extrapolated from a Gaussian smearing of 0.2 eV. Each energy had a search for lower electronic states. rev-vdW-DF2's also tested for a magnet, and the other methods have spin only where it found one. In a bond or a structure the slab's atoms are marked (s) and the layer's (l), and z is from the slab's highest atom under the layer alone. Atoms count as bonded within 1.22 times the sum of their covalent radii plus 0.1 Å, and hollows of different stacking aren't told apart. Wavenumbers are with the slab held still, so by the reduced mass the stretch of a bond to one of its atoms is too low, by up to about half where that atom is much the lighter. The layer is held still too, so the stretch of a heavy atom's bond to one of its light atoms can be several times too low. The layer's copies are spectators, and whatever the equation names is added to them. Every structure has that same count, which stay whole on the slab but are arranged anew, and its energy is taken against the layer alone, as its own search arranged it, which needn't be the lowest way. What is added can squeeze the spectators into the rest of a small cell, which can cost more than on a wide face at this coverage. Only a metal atom that is added, bare or in a complex, may bond to spectators, and not if one of its ligands is their like. Any other bond to one counts as another species, and so as another step. Whether such a layer would form, or last at a process's temperature, isn't tested here.", "the_layer_alone_in_rev-vdW-DF2": {"copies_by_their_bonds": {"I to 3 Mo": 3, "I to 2 Mo": 3}}, "known_errors": ["Against 9 binding energies of H, O and small molecules on Ru, Rh and Ir, derived from measurements, the mean absolute error was 0.33 eV (29% of the mean size) in rev-vdW-DF2, 0.49 (43%) in r²SCAN+rVV10, 0.33 (29%) in optB88-vdW and 0.29 (25%) in RPBE. In rev-vdW-DF2, all of them were too strong. RPBE's error is mostly that of NH₃ and two alkanes, which it binds too weakly or not at all. In rev-vdW-DF2, 7 differences between them of over 0.2 eV (0.61 on average) were 25% off, and 100% had the right sign. So rev-vdW-DF2 missed our pass mark (0.2 eV and 25%, with differences under 50% off and 85% right in sign). Trends between faces are barely tested. No measured case had a halogen, a precursor or a large ligand, or was on Mo or a compound.", "That check is of clean faces. Among spectators only two values were checked, water's binding among O on Ru and CO's barrier to burning among O on Rh (with 0.44 of a layer, against the measured 0.5), and the mean absolute error was 0.18 eV (20% of the mean size) in rev-vdW-DF2, 0.33 (37%) in r²SCAN+rVV10, 0.18 (21%) in optB88-vdW and 0.27 (30%) in RPBE. These are too few for a pass.", "A lower arrangement may exist. A fragment that is no step's reactant has seldom had such a start.", "Of 161 random states and tops on covered faces, a search twice as long from another seed found one lower by over 0.1 eV for 29 (18%), by 1.12 eV at most, and only a higher one for 25. It found one for 1 of the 2 that had none.", "In 14 random cases with no spin in the narrower cells, VASP's r²SCAN+rVV10 gave the saddles' heights over their two ends within 0.008 eV of this program's on average (1.0% of their mean size), and 0.04 eV at worst."], "search": "The learned potential PET-MAD relaxed 68 starts, and then 32 changes to the lowest. Some were set aside, as it bonded to a spectator (6 starts). Another learned potential relaxed the lowest again. DFT relaxed 5 of the proposed structures.", "reaction": "0.5 H2(g) → H*", "its_energy_eV": {"covered": {"rev-vdW-DF2": -0.55, "r²SCAN+rVV10": -0.65, "optB88-vdW": -0.5, "RPBE": -0.38, "range": "0.27 eV, 52% of their mean size (0.15 eV without RPBE)", "signs": "agree"}, "clean": {"rev-vdW-DF2": -0.77, "r²SCAN+rVV10": -0.9, "optB88-vdW": -0.75, "RPBE": -0.69}}, "rise_from_the_clean_face_eV": {"rev-vdW-DF2": 0.22, "r²SCAN+rVV10": 0.25, "optB88-vdW": 0.26, "RPBE": 0.3, "range": "0.08 eV, 31% of their mean size (0.04 eV without RPBE)", "signs": "agree"}, "in_rev-vdW-DF2": {"bonded": "H to 3 Mo", "bonded_on_the_clean_face": "H to 2 Mo", "bonds_to_the_slab_Å": {"H1–Mo(s)": [1.91, 1.96, 2.01]}, "bader_charge_e": -0.43, "work_function_eV": {"the_layer_alone": 4.39, "with_it": 4.39}, "wavenumbers_cm-1": "839 976 1231", "to_the_nearest_spectators_Å": ["H1–I(l) 3.10", "H1–I(l) 3.20", "H1–I(l) 3.99"], "structure_Å": "H1 0.00 0.00 -0.13; Mo(s) -1.19 -0.72 -1.59; Mo(s) 1.85 -0.04 -0.80; Mo(s) -0.17 1.78 -0.80; I(l) 1.88 -2.06 1.20; I(l) -2.26 1.83 1.20; I(l) -2.06 -2.30 2.39"}, "run_times": ["a search for a fragment's layers with the learned potential PET-MAD (78 atoms): 1,413 s on 16 vCPUs (AMD EPYC).", "anneals by molecular dynamics, and relaxations with a learned potential, and not DFT (72 atoms): 88 s on one shared H100.", "relaxations with a learned potential, and not DFT, 2 runs (72 to 73 atoms): 1 s each on one shared H100.", "rev-vdW-DF2 relaxation of a slab in our DFT code, 9 runs (72 to 73 atoms): 58 to 274 s each on 16 vCPUs (AMD EPYC, Intel Xeon).", "rev-vdW-DF2 single point on a slab in our DFT code, with a search for lower electronic states, 4 runs (72 to 73 atoms): 29 to 877 s each on 16 vCPUs (AMD EPYC, Intel Xeon).", "a search for a fragment's poses with the learned potential PET-MAD (67 atoms): 62 s on 16 vCPUs (AMD EPYC).", "a search for a fragment's poses among spectators with the learned potential PET-MAD (73 atoms): 138 s on 16 vCPUs (Intel Xeon).", "r²SCAN+rVV10 single point on a slab in our DFT code, with a search for lower electronic states, 2 runs (72 to 73 atoms): 209 to 238 s each on 16 vCPUs (AMD EPYC).", "optB88-vdW single point on a slab in our DFT code, with a search for lower electronic states, 2 runs (72 to 73 atoms): 67 to 90 s each on 16 vCPUs (AMD EPYC).", "RPBE single point on a slab in our DFT code, with a search for lower electronic states, 2 runs (72 to 73 atoms): 48 to 70 s each on 16 vCPUs (AMD EPYC).", "rev-vdW-DF2 force constants of an adsorbate by finite differences in our DFT code (73 atoms): 93 s on 16 vCPUs (AMD EPYC)."]}